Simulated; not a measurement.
{"formula": "Ru3IrGa4", "space_group": "Pmmm", "property": "orbital make-up of the electronic states", "method": {"name": "r²SCAN, with Löwdin's projections of the states", "program": "our DFT code", "known_error": "In our tests on 61 crystals, our DFT code and VASP agreed within 0.05 eV on a centre and 1 point on a share nine times in ten, but another choice of orbitals often changes a share by 10 to 60% of itself, and typically moves a centre by 0.1 eV, or by 0.3 for an early metal's d and 0.7 for a metal's p."}, "notes": ["Our DFT code projects the states on free atoms' orbitals, made orthogonal by Löwdin's method, and our own script averages over energy, so counts and shares are approximate.", "A shell's centre is the mean energy of the middle 80% of its filled states, over all its element's atoms, and its marks are the means around their 10% and 90% points. Its count includes its share of the bonds, so a formally empty shell has one too.", "Energies are from the Fermi level, and states are counted down to −12 eV, or −17 for Ga 4s and Ga 4p. A shell may have gaps between its marks, so its centre is a mean and needn't be a level. Weight in a distant band can pull a mark far out, and the centre too.", "Densities of states are of both spins, and are converged to about 5%, except beside narrow peaks and in dips. Those at the Fermi level are averaged over about 0.1 eV, so beside a steep edge they take in its tail.", "The rest of the states lies in shells that aren't named, such as most elements' outer s, or in no orbital, as between the atoms. Most metals' empty p shells aren't projected on, so their neighbours' counts and shares take in part of that weight.", "These states are calculated without spin–orbit coupling, which would split Ir 5d."], "caution": "The crystal's structure or ground state is in some doubt; see the notes after the results.", "values": {"filled_shells": {"Ru 4d": {"electrons_per_atom": 7.5, "centre_eV": -2.05, "lower_mark_eV": -5.1, "upper_mark_eV": -0.4}, "Ir 5d": {"electrons_per_atom": 8.1, "centre_eV": -2.92, "lower_mark_eV": -5.8, "upper_mark_eV": -0.9}, "Ga 4s": {"electrons_per_atom": 0.9, "centre_eV": -7.65, "lower_mark_eV": -9.9, "upper_mark_eV": -4.8}, "Ga 4p": {"electrons_per_atom": 2.0, "centre_eV": -4.24, "lower_mark_eV": -8.4, "upper_mark_eV": -1.3}}, "states_at_the_fermi_level_per_eV_per_atom": 0.69, "mean_states_per_eV_per_atom_in_ranges_from_the_fermi_level": {"−1.5 to 0 eV": 1.06, "−0.3 to 0 eV": 0.86, "0 to 0.3 eV": 0.42, "0 to 1.5 eV": 0.24}, "shares_at_the_fermi_level_percent": {"Ru 4d": 78, "Ir 5d": 9, "Ga 4p": 8, "Ga 4s": 1, "the rest": 3}, "states_at_the_fermi_level_per_eV_per_atom_of_its_element": {"Ru 4d": 1.43, "Ir 5d": 0.52, "Ga 4s": 0.016, "Ga 4p": 0.11}}, "structure": {"cell": {"a": 2.999, "b": 4.25, "c": 8.5}, "sites": [["Ru", "1a", 0, 0, 0], ["Ru", "2r", 0, 0.5, 0.2518], ["Ir", "1c", 0, 0, 0.5], ["Ga", "1f", 0.5, 0.5, 0], ["Ga", "1h", 0.5, 0.5, 0.5], ["Ga", "2s", 0.5, 0, 0.2463]], "relaxed_in": "r²SCAN", "starting_structure": "a calculated one from the Alexandria database"}, "ground_state": {"method": "r²SCAN", "program": "our DFT code", "energy_above_hull_meV_per_atom": 12, "magnetic_order": "ferromagnetic", "kind_of_order_is_decided_in_this_method": false}, "notes_on_the_results": {"notes": ["Within 1.5 eV of the Fermi level the density of states, per eV and atom and averaged over about 0.1 eV, is highest (1.27) at −0.95 eV. It stays above half of that from −2.43 to +0.03 eV, which reaches beyond those 1.5 eV. Within 1.5 eV of the Fermi level it is lowest (0.16) at +1.05 eV.", "The remaining notes are on the crystal's structure and ground state.", "The magnetic order is undecided, since the lowest states are too close to rank with confidence. DFT often gives a metal weak moments that the real one lacks, so this one's may not be real."]}, "run_times": {"this_property": ["Our DFT code, r²SCAN single point with density of states, 2 runs (8 atoms, 2,816-point k-mesh for the density of states, spin-polarised): 53 s (384 k-points) and 1.7 min (1,638 k-points) on 16 vCPUs (AMD EPYC)."]}}